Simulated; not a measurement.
{"formula": "U2Ni2In", "space_group": "P4/mbm", "property": "relaxed structure and formation energy", "method": {"name": "r²SCAN", "program": "dft", "known_error": "On compounds of Pa to Cm in our tests, with or without rVV10, it missed over 50 measured formation enthalpies by 0.07 to 0.08 eV per atom and 147 volumes by 2.2% on average."}, "notes": ["A learned potential took the relaxation's first steps, and DFT finished it. No distortion of lower symmetry was looked for, except any that an order of spins or orbitals brings, so the crystal may be unstable against one.", "The values with spin–orbit coupling rest on a further run, with no atom moved and the spins started along c. All the others leave it out. With Pa to Cm we haven't tested the coupling's effect on the formation energy, which can differ much between functionals.", "The hull is built from a list of measured and predicted phases of these elements, in the same method. Most of those were relaxed by a learned potential and then loosely by DFT, which in a few left the potential's cell as it was.", "In our tests the cohesive energies of 22 transition metals missed by 0.4 eV per atom on average, and a compound carries its elements' errors in proportion.", "In our tests the cohesive energies of Th to Cm missed by up to 1 eV per atom.", "The states at the Fermi level are averaged over about 0.1 eV.", "Our list of phases has no other structure of this formula, so none was compared.", "A partly filled 5f shell has several states in r²SCAN, and a calculation can end in one that is up to 0.1 eV per atom above the lowest, with another gap and another ranking of the magnetic orders. In our tests, r²SCAN's volumes for metals with moments on uranium ran from 4% too small to 7% too large.", "The moments on uranium are the spins alone, without the orbital moment, which opposes the spin and is usually as large or larger. The real moments on uranium, and their order, may be quite different, and in many such metals they vanish.", "Uranium has no stable isotope, so this crystal is radioactive.", "DFT can miss strong correlation in the 5f bands of uranium, so the real states at the Fermi level may be quite different.", "r²SCAN can give a metal moments that are too large, or that the real one lacks, and can choose the wrong order."], "structure": {"cell": {"a": 7.479, "c": 3.522}, "sites": [["U", "4g", 0.1722, 0.6722, 0], ["Ni", "4h", 0.3749, 0.8749, 0.5], ["In", "2b", 0, 0, 0.5]], "relaxed_in": "r²SCAN", "before_relaxation": {"source": "a calculated one from the Materials Project", "space_group": "P4/mbm", "cell": {"a": 7.188, "c": 3.729}, "sites": [["U", "4g", 0.1633, 0.6633, 0], ["Ni", "4h", 0.3683, 0.8683, 0.5], ["In", "2b", 0, 0, 0.5]]}}, "values": {"formation_energy_eV_per_atom": -0.194, "energy_above_hull_meV_per_atom": 98, "cohesive_energy_eV_per_atom": 4.72, "band_gap_eV": 0.0, "states_at_fermi_level_per_eV_per_atom": 0.89, "unenhanced_sommerfeld_coefficient_mJ_per_K2_per_mol_of_atoms": 2.1, "density_g_per_cm3": 11.94, "volume_Å3_per_atom": 19.7, "magnetic_order": "antiferromagnetic", "kind_of_order_is_decided_in_this_method": true, "net_moment_μB_per_formula_unit": 0.0, "formation_energy_with_spin_orbit_eV_per_atom": -0.229, "band_gap_with_spin_orbit_eV": 0.0, "states_at_fermi_level_with_spin_orbit_per_eV_per_atom": 1.04, "dimensions_of_bonding": 3, "is_polar": false, "nearest_neighbours_Å": {"Ni–Ni": 2.65, "U–Ni": 2.77, "Ni–In": 2.96}, "neighbours": {"U": "6 Ni (2 at 2.77 and 4 at 2.86 Å), 4 In at 3.28 Å and 2 U at 3.52 Å", "Ni": "1 Ni at 2.65 Å, 6 U (2 at 2.77 and 4 at 2.86 Å) and 2 In at 2.96 Å", "In": "4 Ni at 2.96 Å, 8 U at 3.28 Å and 2 In at 3.52 Å"}, "lowest_mixture_of_other_formulas": [{"formula": "UNi", "space_group": "Fd-3m", "share_of_atoms": 0.622, "formation_energy_eV_per_atom": -0.295, "structure_is_from": "Alexandria"}, {"formula": "UIn3", "space_group": "Pm-3m", "share_of_atoms": 0.267, "formation_energy_eV_per_atom": -0.309, "structure_is_from": "the Materials Project"}, {"formula": "UNi4", "space_group": "C2/m", "share_of_atoms": 0.111, "formation_energy_eV_per_atom": -0.24, "structure_is_by_analogy": true}], "energy_above_that_mixture_meV_per_atom": 98}, "measured": ["The measured magnetic order of its U atoms is antiferromagnetic (quoted by Pospíšil et al., arXiv:2001.04196, 2020).", "The measured direction of the moments of its U atoms is in the basal plane (quoted by Mašková et al., Physical Review B, 2019).", "A real order can be non-collinear, or repeat over a longer distance than any of the few arrangements that are calculated."], "notes_on_the_results": {"notes": ["Without a learned potential's first steps, DFT ends in a similar structure, which isn't clearly lower.", "The formation energy is relative to α-U, ferromagnetic fcc Ni and tetragonal In.", "The relaxed crystal is itself among the listed phases, one from the Materials Project, and the Materials Project or the COD lists a sample in its space group."]}, "run_times": {"relaxation_and_ground_state": ["r²SCAN single point, 12 runs (10 atoms): from 27 s (216 k-points, light settings) to 8.8 min (216 k-points, spin-polarised, light settings) on 4 vCPUs (AMD EPYC), summing to 37 min.", "r²SCAN single point, 22 runs (spin-polarised): from 38 s (20 atoms, 108 k-points, light settings) to 14 min (20 atoms, 250 k-points) on 16 vCPUs (AMD EPYC), summing to 52 min.", "r²SCAN relaxation, 6 runs (spin-polarised): from 82 s (10 atoms, 180 k-points, 6 steps) to 23 min (10 atoms, 180 k-points, 8 steps) on 16 vCPUs (AMD EPYC), summing to 65 min.", "r²SCAN relaxation (10 atoms, 72 k-points, spin-polarised, 4 steps): 1.8 min on 4 vCPUs (AMD EPYC).", "r²SCAN single point, with its SCF unconverged (20 atoms, 108 k-points, spin-polarised, light settings): 2.3 min on 16 vCPUs (AMD EPYC).", "r²SCAN relaxation, with its SCF unconverged, 2 runs (spin-polarised): 1.8 min (20 atoms, 96 k-points) and 2.7 min (10 atoms, 180 k-points) on 16 vCPUs (AMD EPYC).", "r²SCAN single point with band energies (20 atoms, 256 k-points, bands at 107 k-points, spin-polarised): 11 min on 16 vCPUs (AMD EPYC).", "r²SCAN single point with density of states (20 atoms, 45 k-points, 360-point k-mesh for the density of states, spin-polarised): 3.6 min on 16 vCPUs (AMD EPYC).", "r²SCAN+SOC single point with density of states (20 atoms, 45 k-points, 360-point k-mesh for the density of states): 21 min on 16 vCPUs (AMD EPYC).", "Together these used 45 vCPU-hours."]}}